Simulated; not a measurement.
{"formula": "K5OBrCl2", "space_group": "Immm", "property": "orbital make-up of the electronic states", "method": {"name": "r²SCAN+rVV10, with Löwdin's projections of the states", "program": "our DFT code", "known_error": "In our tests on 61 crystals, our DFT code and VASP agreed within 0.05 eV on a centre and 1 point on a share nine times in ten, but another choice of orbitals often changes a share by 10 to 60% of itself, and typically moves a centre by 0.1 eV, or by 0.3 for an early metal's d and 0.7 for a metal's p."}, "notes": ["Our DFT code projects the states on free atoms' orbitals, made orthogonal by Löwdin's method, and our own script averages over energy, so counts and shares are approximate.", "A shell's centre is the mean energy of the middle 80% of its filled states, over all its element's atoms, and its marks are the means around their 10% and 90% points. Its count includes its share of the bonds, so a formally empty shell has one too.", "What a shell has below the lowest energy that is counted, as in the 2s bands of N, O and F, is left out, so its count can be short.", "Energies are from the valence-band top, and states are counted down to −12 eV, or −17 for K 3p. A shell may have gaps between its marks, so its centre is a mean and needn't be a level. Weight in a distant band can pull a mark far out, and the centre too.", "The shares of the highest filled and the lowest empty state are means over any states that are degenerate with them. Those within 0.3 eV can differ, since a flatter band nearby can outweigh that state.", "These states are calculated without spin–orbit coupling, which would split Br 4p.", "The remaining notes are on the crystal's structure and ground state.", "The gap in r²SCAN+rVV10 is typically 20 to 30% too narrow, by our tests."], "caution": "Some of these results are doubtful; see the notes after them.", "values": {"filled_shells": {"K 3p": {"electrons_per_atom": 6.0, "centre_eV": -14.37, "lower_mark_eV": -14.7, "upper_mark_eV": -13.4}, "O 2p": {"electrons_per_atom": 5.4, "centre_eV": -0.66, "lower_mark_eV": -0.8, "upper_mark_eV": -0.2}, "Br 4p": {"electrons_per_atom": 5.7, "centre_eV": -3.95, "lower_mark_eV": -4.3, "upper_mark_eV": -3.8}, "Cl 3p": {"electrons_per_atom": 5.8, "centre_eV": -4.3, "lower_mark_eV": -4.5, "upper_mark_eV": -4.1}}, "shares_within_0.3_eV_of_the_valence_band_top_percent": {"O 2p": 92, "the rest": 8}, "shares_within_0.3_eV_of_the_conduction_band_bottom_percent": {"Cl 3p": 1, "O 2p": 1, "Br 4p": 1, "the rest": 98}, "shares_of_the_highest_filled_state_percent": {"O 2p": 93, "the rest": 7}, "shares_of_the_lowest_empty_state_percent": {"the rest": 100}}, "structure": {"cell": {"a": 4.975, "b": 7.226, "c": 14.91}, "sites": [["K", "2a", 0, 0, 0], ["K", "8l", 0, 0.2607, 0.3747], ["O", "2b", 0, 0.5, 0.5], ["Br", "2d", 0.5, 0, 0.5], ["Cl", "4i", 0, 0, 0.2085]], "relaxed_in": "r²SCAN+rVV10", "starting_structure": "a calculated one from the Alexandria database"}, "ground_state": {"method": "r²SCAN+rVV10", "program": "our DFT code", "energy_above_hull_meV_per_atom": 21, "magnetic_order": "none"}, "notes_on_the_results": {"notes": ["The highest energy at which K 3p holds most of the states is −12.59 eV, and the next band begins 8.00 eV above that.", "The rest of the states lies in shells that aren't named, such as most elements' outer s, or in no orbital, as between the atoms. At the conduction-band bottom it is so large that the named shells are a poor description. Most metals' empty p shells aren't projected on, so their neighbours' counts and shares take in part of that weight."]}, "run_times": {"this_property": ["Our DFT code, r²SCAN+rVV10 single point with density of states (9 atoms, 6×6×6 k-mesh, 12×12×12 k-mesh for the density of states): 42 s on 16 vCPUs (Intel Xeon)."]}}